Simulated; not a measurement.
{"property": "binding energies and charge levels of a defect pair", "host": "wurtzite GaN", "formula": "GaN", "space_group": "P6_3mc", "defect": "C on a site of Ga next to an interstitial F", "symbol": "C_Ga–F_i", "method": "The defects' values and the gaps are calculated by DFT, and not measured. The main ones are the hybrid HSE06's, with r²SCAN's beside them where those were obtained. The program is the DFT code, a plane-wave PAW code, at 420 eV, with one mean-value k-point in each supercell. In every functional the cell is held at r²SCAN's lattice, and the host's sites and the distances between them are r²SCAN's. At each charge r²SCAN relaxed many starts in the small cell (sites, bonds made or broken, spins and random moves), and the best of those in the main cell. HSE06 then relaxed the best few at the charges that might be stable, with further starts where a carrier might settle on one atom. Charged cells have Kumagai and Oba's correction (Phys. Rev. B 89, 195205), by our own code, with the static permittivity. Band edges are the perfect crystal's in the same functional, a hybrid's from a coarse mesh plus r²SCAN's change to a fine one, and they aren't shifted to the measured gap. As a check of the size, r²SCAN's lowest structures were relaxed again in the large cell. There is no spin–orbit coupling, dispersion term or vibrational energy. Each run's spin is collinear and fixed. Open shells with no net spin were tried only on dangling bonds in a covalent crystal, or where some moments had turned over by themselves. Holes on separate anions were mostly tried only with parallel spins, so their net spin is undecided.", "known_error": "Against 60 measured levels of pairs, most of them in Si and none a deep one in an oxide, this method's HSE06 missed by 0.09 eV on average and by at most 0.42, so close levels or spins may be in the wrong order, and 14 of the 60 came out metastable or at or beyond a band's edge. Against 18 measured binding energies HSE06 missed by 0.21 eV on average and by at most 0.74, nearly always binding too strongly. Other functionals' values weren't checked against measurements. Levels in wide-gap oxides and nitrides are probably less sure, since they move with the share of exact exchange. The large cell moved about 95% of r²SCAN's levels and bindings by 0.09 eV or less, though it tends to move a layered host's further. Searching 61 defects again, with three times the random moves, found a lower state in HSE06 for 5 of them, by 0.2 to 0.5 eV, and at 7 of 183 stable charges.", "definitions": "The two parts are nearest neighbours of their kinds of site, and an interstitial lies beside its partner or on an atom beside it. A binding energy is the separate parts' energy less the pair's, so it's positive where they attract. At a fixed charge the parts share it in the cheapest way that their counted states allow, which may leave a hole (h⁺) or an electron (e⁻) to the crystal. At a given Fermi level each has its own stable charge, and electrons come and go at that level. A neutral defect is the lowest of its neutral state and its charged ones with their carriers given to the crystal, at the band's edge or self-trapped. Each charge has the lowest sites, shape and spin that were found for it, so a level may join states on unlike sites. Levels are thermodynamic. Stable charges, structures and unlabelled values are HSE06's. A level at or just beyond an edge is of a localised state, and may lie inside the real gap, above all where HSE06's is too narrow. Another functional's values are for the same charges, from its own valence band, and may lie outside its own gap. They're left out where no such state was obtained in it, or its lowest isn't counted. A state isn't counted if a carrier has over 30% of its weight spread on the far half of the atoms, so shallow, hydrogen-like levels are missing, and such a donor or acceptor shows as charged across the gap. Nor is one in which the host breaks down at an extreme charge, by joining its anions with more holes than the parts bring or by further atoms leaving their sites, though most that have a milder charge's shape do count, as do most pairs with v_O at +2. Such states weren't searched in full. A state's energy is its cell's less the perfect cell's, with its electrons exchanged at the valence band's top and no reservoir for its atoms. Its nearest atoms are in Å from its middle. An atom's moment is the spin in its share of the cell, which can be a neighbour's dangling bond's. A small v is a vacancy.", "notes_with_values_in_HSE06_unless_they_name_another_method": ["Some of these results are doubtful; see the notes after them."], "band_gap_eV": {"HSE06": 3.2, "r2SCAN": 2.35}, "binding_energies": {"at_fixed_charge": [{"reaction": "C_Ga(+1) + F_i(+1) → C_Ga–F_i(+2)", "binding_eV": {"HSE06": 1.16, "r2SCAN": 1.13, "r2SCAN_in_the_large_cell": 1.14}}, {"reaction": "C_Ga(+1) + F_i(0) → C_Ga–F_i(+1)", "binding_eV": {"HSE06": 1.73, "r2SCAN": 1.7, "r2SCAN_in_the_large_cell": 1.7}}, {"reaction": "C_Ga(+1) + F_i(-1) → C_Ga–F_i(0)", "binding_eV": {"HSE06": 1.51, "r2SCAN": 1.46, "r2SCAN_in_the_large_cell": 1.47}}], "by_fermi_level_in_HSE06": [{"fermi_level": "the valence band's top", "reaction": "C_Ga(+2) + F_i(+1) + e⁻ → C_Ga–F_i(+2)", "doubt": "Undecided, since in HSE06 it would move by +0.5 eV with the rearranged states that aren't counted.", "binding_eV": {"HSE06": 1.0}}, {"fermi_level": "mid-gap", "reaction": "C_Ga(+1) + F_i(-1) → C_Ga–F_i(0)", "binding_eV": {"HSE06": 1.51}}, {"fermi_level": "the conduction band's bottom", "reaction": "C_Ga(+1) + F_i(-1) → C_Ga–F_i(0)", "binding_eV": {"HSE06": 1.51}}], "between_neutral_defects_in_HSE06": {"binding_eV": {"HSE06": 4.03}, "with_their_carriers_in_the_crystal": ["C_Ga(+1)"]}}, "stable_charges_in_HSE06": [2, 1, 0], "charge_transition_levels": [{"transition": "(+2/+1)", "above_valence_band_eV": {"HSE06": 0.21, "r2SCAN": -0.52, "r2SCAN_in_the_large_cell": -0.5}, "below_conduction_band_in_HSE06_eV": 2.99}, {"transition": "(+1/0)", "above_valence_band_eV": {"HSE06": 0.89, "r2SCAN": 0.4, "r2SCAN_in_the_large_cell": 0.37}, "below_conduction_band_in_HSE06_eV": 2.31}], "parts_alone": {"C_Ga": {"stable_charges_in_HSE06": [2, 1], "charge_transition_levels": [{"transition": "(+2/+1)", "above_valence_band_eV": {"HSE06": 0.16, "r2SCAN": -0.27, "r2SCAN_in_the_large_cell": -0.27}, "below_conduction_band_in_HSE06_eV": 3.04}]}, "F_i": {"stable_charges_in_HSE06": [1, -1], "charge_transition_levels": [{"transition": "(+1/-1)", "above_valence_band_eV": {"HSE06": 0.73, "r2SCAN": 0.1, "r2SCAN_in_the_large_cell": 0.1}, "below_conduction_band_in_HSE06_eV": 2.47}], "levels_of_metastable_charges_between": [{"transition": "(+1/0)", "above_valence_band_eV": {"HSE06": 0.78, "r2SCAN": 0.05, "r2SCAN_in_the_large_cell": 0.05}, "below_conduction_band_in_HSE06_eV": 2.42}, {"transition": "(0/-1)", "above_valence_band_eV": {"HSE06": 0.67, "r2SCAN": 0.16, "r2SCAN_in_the_large_cell": 0.14}, "below_conduction_band_in_HSE06_eV": 2.52}]}}, "states": [{"method": "HSE06", "charge": 4, "stable_for_fermi_levels_eV": null, "net_spin_μB": 0, "structure": "One C lies between the sites, with 2 N at 1.23 Å. One F lies between the sites, with 1 N at 1.45 Å. A 4-fold site of Ga is empty, 1.18 Å from the C and 1.03 Å from the F. Those two atoms are 2.16 Å apart. Of the host's other atoms, these have drawn apart: Ga–N from 1.95 to 2.54 Å.", "energy_eV": {"HSE06": 2731.643}, "of_which_Kumagai_Oba_correction_eV": 2.155}, {"method": "HSE06", "charge": 3, "stable_for_fermi_levels_eV": null, "net_spin_μB": 1, "structure": "One C lies between the sites, with 2 N at 1.23 Å. One F lies between the sites, with 1 N at 1.45 Å. A 4-fold site of Ga is empty, 1.18 Å from the C and 1.03 Å from the F. Those two atoms are 2.16 Å apart. Its largest moments, in μB, are 0.84 on N.", "energy_eV": {"HSE06": 2729.971}, "of_which_Kumagai_Oba_correction_eV": 1.295}, {"method": "HSE06", "charge": 2, "stable_for_fermi_levels_eV": [0.0, 0.21], "net_spin_μB": 0, "structure": "One C lies 0.82 Å from a 4-fold site of Ga, with 3 N at 1.34 to 1.44 Å. One F lies 0.98 Å from a 4-fold site of N, with 1 N at 1.44 Å. Those two atoms are 2.01 Å apart. Of the host's other atoms, these have drawn apart: Ga–N from 1.95 to 2.96 Å.", "energy_eV": {"HSE06": 2729.587}, "of_which_Kumagai_Oba_correction_eV": 0.559, "nearest_atoms": ["C -0.87 -0.50 0.04", "F 0.87 0.50 -0.04", "N -0.70 -0.41 1.36", "N -1.66 0.48 -0.65", "N -0.41 -1.68 -0.65", "N 1.86 1.08 -0.91", "Ga 3.24 -0.09 -0.17", "Ga 1.53 2.86 -0.17", "Ga -3.49 -0.19 -0.10", "Ga -1.90 -2.93 -0.10", "Ga 1.67 0.97 2.46"], "next_state_found": {"method": "HSE06", "higher_by_eV": {"HSE06": 0.04}, "net_spin_μB": 0, "structure": "One C lies 0.82 Å from a 4-fold site of Ga, with 3 N at 1.34 to 1.44 Å. One F lies 0.98 Å from a 4-fold site of N, with 1 N at 1.44 Å. Those two atoms are 2.01 Å apart. Of the host's other atoms, these have drawn apart: Ga–N from 1.95 to 2.94 Å."}}, {"method": "HSE06", "charge": 1, "stable_for_fermi_levels_eV": [0.21, 0.89], "net_spin_μB": 1, "structure": "One F lies between the sites, with 2 Ga at 1.81 to 1.94 Å and 1 N at 2.23 Å. One C lies 0.79 Å from a 4-fold site of Ga, with 3 N at 1.28 to 1.46 Å. Those two atoms are 3.27 Å apart. Of the host's other atoms, these have drawn apart: Ga–N from 1.95 to 3.41 Å. Its largest moments, in μB, are 0.86 on N.", "energy_eV": {"HSE06": 2729.798}, "of_which_Kumagai_Oba_correction_eV": 0.126, "nearest_atoms": ["F 0.43 0.68 1.42", "C -0.43 -0.68 -1.42", "N -0.41 -0.66 -0.15", "N 0.06 -1.86 -2.10", "N -1.23 0.36 -2.08", "Ga 2.22 0.92 1.33", "Ga -1.47 0.63 1.06", "N 1.99 0.71 3.24", "Ga 0.26 -0.20 3.65", "N -1.42 0.64 3.07", "Ga -1.46 -3.07 -1.45", "N 1.93 2.61 0.50", "Ga -3.04 -0.33 -1.44", "N -1.36 2.48 0.47", "N 2.06 0.81 -2.19"], "next_state_found": {"method": "HSE06", "higher_by_eV": {"HSE06": 0.57}, "net_spin_μB": 1, "structure": "One N lies between the sites, with 1 C at 1.27 Å, 1 Ga at 2.00 Å, 1 F at 2.13 Å and 2 N at 2.16 to 2.37 Å. One C lies 0.73 Å from a 4-fold site of Ga, with 3 N at 1.27 to 1.43 Å. One F lies between the sites, with 2 Ga at 1.88 to 1.90 Å and 1 N at 2.13 Å. A 4-fold site of N is empty, 1.07 Å from the N, 2.20 Å from the C and 1.08 Å from the F. Its largest moments, in μB, are 0.76 on N and 0.11 on N."}}, {"method": "HSE06", "charge": 0, "stable_for_fermi_levels_eV": [0.89, 3.2], "net_spin_μB": 0, "structure": "One F lies between the sites, with 2 Ga at 1.81 to 1.94 Å and 1 N at 2.23 Å. One C lies 0.79 Å from a 4-fold site of Ga, with 3 N at 1.28 to 1.46 Å. One N lies between the sites, with 1 C at 1.28 Å, 2 Ga at 1.96 to 2.05 Å, 1 F at 2.23 Å and 2 N at 2.34 Å. A 4-fold site of N is empty, 1.31 Å from the F, 2.07 Å from the C and 1.01 Å from the N.", "energy_eV": {"HSE06": 2730.69}, "of_which_Kumagai_Oba_correction_eV": 0, "nearest_atoms": ["F 0.49 0.88 1.34", "C -0.38 -0.43 -1.51", "N -0.39 -0.43 -0.23", "N 0.10 -1.63 -2.19", "N -1.20 0.59 -2.17", "Ga 2.27 1.16 1.23", "Ga -1.42 0.87 0.97", "Ga 0.19 -1.91 0.93", "N 2.04 0.95 3.15", "Ga 0.31 0.04 3.56", "N -1.37 0.88 2.98", "Ga -1.41 -2.82 -1.53", "Ga -2.99 -0.09 -1.53", "N 1.98 2.85 0.40", "N -1.40 -2.87 0.40"]}, {"method": "HSE06", "charge": -2, "stable_for_fermi_levels_eV": null, "net_spin_μB": 0, "structure": "One N lies between the sites, with 1 C at 1.30 Å, 2 Ga at 1.95 to 1.97 Å, 1 F at 2.22 Å and 1 N at 2.33 Å. One C lies 0.90 Å from a 4-fold site of N, with 2 N at 1.30 to 1.33 Å and 1 Ga at 1.95 Å. One F lies between the sites, with 3 Ga at 1.82 to 2.23 Å and 1 N at 2.22 Å. A 4-fold site of Ga is empty, 1.75 Å from the N, 1.59 Å from the C and 2.96 Å from the F. A 4-fold site of N is empty, 1.30 Å from the N, 2.41 Å from the C and 1.06 Å from the F. The two empty sites are 1.95 Å apart. Of the host's other atoms, these have drawn apart: Ga–N from 1.95 to 2.80 Å.", "energy_eV": {"HSE06": 2737.866}, "of_which_Kumagai_Oba_correction_eV": 0.744}], "search": {"charges_tried": [-2, -1, 0, 1, 2, 3, 4], "r2SCAN_relaxations_in_the_small_cell": 526, "r2SCAN_relaxations_in_the_main_cell": 56, "HSE06_relaxations": 21}, "host_crystal": {"lattice": "relaxed in r²SCAN", "primitive_cell_Å": ["3.1830 0.0000 0.0000", "-1.5915 2.7566 0.0000", "0.0000 0.0000 5.1833"], "atoms_Å": ["Ga 0.0000 1.8377 0.0001", "Ga 1.5915 0.9189 2.5917", "N 0.0000 1.8377 1.9530", "N 1.5915 0.9189 4.5447"], "static_permittivity_in_r2SCAN_xx_yy_zz": [9.6, 9.6, 10.6], "supercells": {"small": {"atoms": 72, "nearest_image_Å": 9.9}, "main": {"atoms": 156, "nearest_image_Å": 12.6, "matrix": [[3, -1, 1], [-2, -3, 2], [1, -2, -2]], "k_point": [0.23, 0.27, 0.25]}, "large": {"atoms": 312, "nearest_image_Å": 16.4}}}, "notes_on_the_results": {"notes_with_values_in_HSE06_unless_they_name_another_method": ["C_Ga–F_i(+2) is metastable: in r²SCAN the same atoms are 2.79 eV lower as another defect, which isn't counted and wasn't itself searched. There: One N lies between the sites, with 1 C at 1.29 Å, 1 N at 1.42 Å and 1 Ga at 2.31 Å. One C lies 0.62 Å from a 4-fold site of Ga, with 3 N at 1.29 to 1.44 Å. One F lies 0.37 Å from a 4-fold site of N, with 3 Ga at 2.05 to 2.10 Å.", "In r²SCAN, at some Fermi levels, the atoms of C_Ga–F_i are lower as another defect of charge +2, which isn't counted. There: One N lies between the sites, with 1 C at 1.29 Å, 1 N at 1.42 Å and 1 Ga at 2.31 Å. One C lies 0.62 Å from a 4-fold site of Ga, with 3 N at 1.29 to 1.44 Å. One F lies 0.37 Å from a 4-fold site of N, with 3 Ga at 2.05 to 2.10 Å.", "C_Ga–F_i(+4) has a state in which atoms of the host have joined or left their sites, which isn't counted, whether the host or a guest holds the further holes. It would lie under the less positive charges for a Fermi level below 0.24 eV.", "In r²SCAN, at some Fermi levels, the atoms of F_i are lower as another defect of charge +2, which isn't counted. There: One N lies between the sites, with 1 N at 1.38 Å and 2 Ga at 1.82 to 2.11 Å. One F lies 0.53 Å from a 4-fold site of N, with 4 Ga at 2.00 to 2.55 Å and 1 N at 2.40 Å. Those two atoms are 2.40 Å apart. Of the host's other atoms, these have drawn apart: N–Ga from 1.95 to 2.65 Å. Its largest moments, in μB, are 0.63 on N and 0.22 on N."]}, "run_times": ["search of many r²SCAN relaxations, four at a time, in the small cell, 11 runs (72 to 73 atoms): 1,032 to 3,140 s each on 16 vCPUs (AMD EPYC).", "r²SCAN relaxation, in the main cell, 57 runs: 49 to 417 s each on 8 vCPUs (AMD EPYC).", "HSE06 band edges, in the primitive cell (4 atoms): 11 s on 32 vCPUs (AMD EPYC).", "r²SCAN band edges, in the primitive cell, 2 runs (4 atoms): 6 to 9 s each on 32 vCPUs (AMD EPYC).", "HSE06 relaxation, in the main cell, 22 runs: 6 to 25 s each on one H100.", "r²SCAN relaxation, in the large cell: 58 s on 32 vCPUs (AMD EPYC).", "r²SCAN relaxation, in the large cell, 3 runs: 6 to 10 s each on one H100."]}